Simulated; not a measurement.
{"series": "Wet etching of SiF₃–N(CH₃)₂, with 3 further water molecules", "what_changes": "the etchant", "about": "These values are gathered from the members' own records, and the series may have further members that aren't given here. A pair of members is compared in the methods that have both. The methods disagree on it if two put it in opposite orders, each by more than any stated margin, and it's otherwise too close to tell if one is within that margin. Signs are counted likewise. A percentage is null where the mean size is within the margin. Agreement between methods doesn't show that they're right.", "quantities": [{"quantity": "the free-energy barrier at 25 °C, in kJ/mol, as the largest rise from the separate reactants, their complex or an intermediate", "methods_and_checks": ["Each cluster is a free molecule, whose name gives the bond that breaks after a dash, or as atoms 1 and 2 of its SMILES, and one step's rate isn't a film's etch rate. The functionals' values are def2-TZVPD single points by PySCF 2.15.1, in SMD water unless another continuum is named, on B3LYP-D4's structures, which a learned potential proposed, and with B3LYP-D4's vibrations. Any CCSD(T) is Psi4 1.11's DLPNO, with MP2's correction to the basis limit and ωB97M-V's solvation. The separate reactants are the cluster alone, and the etchant with its waters, each at 1 mol/L but for water, which is pure. Every method's barrier is along the path whose top is the lowest found by ωB97M-V, though it may start from a minimum beside that path, and every method's highest free energy is on that same path, which needn't be the lowest by the other methods. These calculations missed their check against measurements. ωB97M-V's barriers are 13 kJ/mol (17%) off on average for molecules in water, and order 49 of 53 clearly different pairs rightly, but its differences are about as far off as the measured ones are large. Against films' etch rates it's 27 kJ/mol (30%) off for Si, Ge and their compounds, and 44 (54%) too low for metals' oxides. It orders only 24 of 35 clear pairs of films rightly, and wrongly makes nitride faster than silica in dilute HF, and Ge slower than Si in H₂O₂.", {"for": ["OH⁻", "H₃O⁺ (hydrolysis)", "water, helped by H₃PO₄"], "about": "Water's own path also runs in such a bath, so a barrier above water's doesn't mean that this etchant slows the step."}, {"for": ["HF with H₃O⁺"], "about": "The etchant's parts start together, and the cost of bringing them together from a dilute bath is left out."}], "members": [{"member": "water", "note": "Associative. Its record lists a doubt.", "ωB97M-V": 43.8, "PBE0-D3(BJ)": 45.9, "r²SCAN-D4": 39.5, "LC-ωPBE-D3(BJ)": 48.9, "CCSD(T)": 46.1, "ωB97M-V in C-PCM": 42.2}, {"member": "OH⁻", "note": "Associative.", "ωB97M-V": 42.6, "PBE0-D3(BJ)": 48.5, "r²SCAN-D4": 40.7, "LC-ωPBE-D3(BJ)": 49.0, "CCSD(T)": 49.3, "ωB97M-V in C-PCM": 46.7}, {"member": "H₃O⁺ (hydrolysis)", "note": "Associative.", "ωB97M-V": 60.9, "PBE0-D3(BJ)": 49.5, "r²SCAN-D4": 56.8, "LC-ωPBE-D3(BJ)": 63.3, "CCSD(T)": 58.8, "ωB97M-V in C-PCM": 63.1}, {"member": "HF", "note": "Associative. Its record lists a doubt.", "ωB97M-V": 62.8, "PBE0-D3(BJ)": 55.6, "r²SCAN-D4": 56.1, "LC-ωPBE-D3(BJ)": 64.6, "CCSD(T)": 63.4, "ωB97M-V in C-PCM": 58.7}, {"member": "F⁻", "note": "Associative. Its record lists a doubt.", "ωB97M-V": 39.7, "PBE0-D3(BJ)": 42.1, "r²SCAN-D4": 36.1, "LC-ωPBE-D3(BJ)": 42.6, "CCSD(T)": 42.0, "ωB97M-V in C-PCM": 46.4}, {"member": "HF₂⁻", "note": "Associative.", "ωB97M-V": 58.3, "PBE0-D3(BJ)": 56.1, "r²SCAN-D4": 55.8, "LC-ωPBE-D3(BJ)": 63.5, "ωB97M-V in C-PCM": 50.8}, {"member": "HF with H₃O⁺", "note": "Associative. Its zero leaves out the coming together of HF and H₃O⁺ from a dilute bath, whose free energy is +21 kJ/mol by ωB97M-V at 1 mol/L, from three waters round each.", "ωB97M-V": 70.8, "PBE0-D3(BJ)": 73.2, "r²SCAN-D4": 70.8, "LC-ωPBE-D3(BJ)": 74.0, "ωB97M-V in C-PCM": 77.0}, {"member": "H₃PO₄", "note": "Associative. Its record lists a doubt.", "ωB97M-V": 67.3, "PBE0-D3(BJ)": 63.5, "r²SCAN-D4": 65.8, "LC-ωPBE-D3(BJ)": 71.3, "ωB97M-V in C-PCM": 70.8}, {"member": "water, helped by H₃PO₄", "note": "Associative. Its record lists a doubt.", "ωB97M-V": 62.3, "PBE0-D3(BJ)": 58.8, "r²SCAN-D4": 59.2, "LC-ωPBE-D3(BJ)": 66.3, "ωB97M-V in C-PCM": 63.6}], "agreement": {"margin": 4.0, "all methods": {"on_each_member's_sign": {"agree": 9, "disagree": 0}, "on_each_pair's_order": {"agree": 24, "disagree": 3, "too_close_to_tell": 9}}, "PBE0-D3(BJ) against ωB97M-V": {"on_each_member's_sign": {"agree": 9, "disagree": 0}, "on_each_pair's_order": {"agree": 24, "disagree": 0, "too_close_to_tell": 12}, "mean_difference": -1.7, "mean_absolute_difference_as_percent_of_the_mean_size": 8.0, "mean_absolute_difference_in_changes_between_members_as_percent_of_their_mean_size": 48.2}, "r²SCAN-D4 against ωB97M-V": {"on_each_member's_sign": {"agree": 9, "disagree": 0}, "on_each_pair's_order": {"agree": 26, "disagree": 0, "too_close_to_tell": 10}, "mean_difference": -3.08, "mean_absolute_difference_as_percent_of_the_mean_size": 5.4, "mean_absolute_difference_in_changes_between_members_as_percent_of_their_mean_size": 16.9}, "LC-ωPBE-D3(BJ) against ωB97M-V": {"on_each_member's_sign": {"agree": 9, "disagree": 0}, "on_each_pair's_order": {"agree": 27, "disagree": 0, "too_close_to_tell": 9}, "mean_difference": 3.89, "mean_absolute_difference_as_percent_of_the_mean_size": 6.9, "mean_absolute_difference_in_changes_between_members_as_percent_of_their_mean_size": 13.3}, "ωB97M-V in C-PCM against ωB97M-V": {"on_each_member's_sign": {"agree": 9, "disagree": 0}, "on_each_pair's_order": {"agree": 27, "disagree": 1, "too_close_to_tell": 8}, "mean_difference": 1.2, "mean_absolute_difference_as_percent_of_the_mean_size": 7.3, "mean_absolute_difference_in_changes_between_members_as_percent_of_their_mean_size": 42.1}, "CCSD(T) against ωB97M-V": {"on_each_member's_sign": {"agree": 5, "disagree": 0}, "on_each_pair's_order": {"agree": 7, "disagree": 0, "too_close_to_tell": 3}, "mean_difference": 1.96, "mean_absolute_difference_as_percent_of_the_mean_size": 5.6, "mean_absolute_difference_in_changes_between_members_as_percent_of_their_mean_size": 29.9}}}, {"quantity": "the path's highest free energy above the separate reactants at 25 °C, in kJ/mol", "methods_and_checks": ["Each cluster is a free molecule, whose name gives the bond that breaks after a dash, or as atoms 1 and 2 of its SMILES, and one step's rate isn't a film's etch rate. The functionals' values are def2-TZVPD single points by PySCF 2.15.1, in SMD water unless another continuum is named, on B3LYP-D4's structures, which a learned potential proposed, and with B3LYP-D4's vibrations. Any CCSD(T) is Psi4 1.11's DLPNO, with MP2's correction to the basis limit and ωB97M-V's solvation. The separate reactants are the cluster alone, and the etchant with its waters, each at 1 mol/L but for water, which is pure. Every method's barrier is along the path whose top is the lowest found by ωB97M-V, though it may start from a minimum beside that path, and every method's highest free energy is on that same path, which needn't be the lowest by the other methods. These calculations missed their check against measurements. ωB97M-V's barriers are 13 kJ/mol (17%) off on average for molecules in water, and order 49 of 53 clearly different pairs rightly, but its differences are about as far off as the measured ones are large. Against films' etch rates it's 27 kJ/mol (30%) off for Si, Ge and their compounds, and 44 (54%) too low for metals' oxides. It orders only 24 of 35 clear pairs of films rightly, and wrongly makes nitride faster than silica in dilute HF, and Ge slower than Si in H₂O₂.", {"for": ["OH⁻", "H₃O⁺ (hydrolysis)", "water, helped by H₃PO₄"], "about": "Water's own path also runs in such a bath, so a barrier above water's doesn't mean that this etchant slows the step."}, {"for": ["HF with H₃O⁺"], "about": "The etchant's parts start together, and the cost of bringing them together from a dilute bath is left out."}], "members": [{"member": "water", "ωB97M-V": 38.7, "PBE0-D3(BJ)": 45.9, "r²SCAN-D4": 37.8, "LC-ωPBE-D3(BJ)": 44.8, "CCSD(T)": 43.8, "ωB97M-V in C-PCM": 42.2}, {"member": "OH⁻", "ωB97M-V": 42.6, "PBE0-D3(BJ)": 48.5, "r²SCAN-D4": 40.7, "LC-ωPBE-D3(BJ)": 49.0, "CCSD(T)": 49.3, "ωB97M-V in C-PCM": 46.7}, {"member": "H₃O⁺ (hydrolysis)", "ωB97M-V": 46.7, "PBE0-D3(BJ)": 49.2, "r²SCAN-D4": 42.6, "LC-ωPBE-D3(BJ)": 52.9, "CCSD(T)": 43.0, "ωB97M-V in C-PCM": 45.9}, {"member": "HF", "ωB97M-V": 47.0, "PBE0-D3(BJ)": 51.3, "r²SCAN-D4": 41.2, "LC-ωPBE-D3(BJ)": 51.3, "CCSD(T)": 55.0, "ωB97M-V in C-PCM": 52.9}, {"member": "F⁻", "ωB97M-V": 39.7, "PBE0-D3(BJ)": 42.1, "r²SCAN-D4": 35.6, "LC-ωPBE-D3(BJ)": 42.6, "CCSD(T)": 42.0, "ωB97M-V in C-PCM": 46.4}, {"member": "HF₂⁻", "ωB97M-V": 43.2, "PBE0-D3(BJ)": 49.5, "r²SCAN-D4": 39.9, "LC-ωPBE-D3(BJ)": 52.7, "ωB97M-V in C-PCM": 42.7}, {"member": "HF with H₃O⁺", "ωB97M-V": 34.3, "PBE0-D3(BJ)": 39.4, "r²SCAN-D4": 33.7, "LC-ωPBE-D3(BJ)": 40.0, "ωB97M-V in C-PCM": 33.7}, {"member": "H₃PO₄", "ωB97M-V": 35.9, "PBE0-D3(BJ)": 31.1, "r²SCAN-D4": 21.4, "LC-ωPBE-D3(BJ)": 36.8, "ωB97M-V in C-PCM": 36.1}, {"member": "water, helped by H₃PO₄", "ωB97M-V": 33.1, "PBE0-D3(BJ)": 29.4, "r²SCAN-D4": 17.7, "LC-ωPBE-D3(BJ)": 31.6, "ωB97M-V in C-PCM": 37.5}], "agreement": {"margin": 4.0, "all methods": {"on_each_member's_sign": {"agree": 9, "disagree": 0}, "on_each_pair's_order": {"agree": 16, "disagree": 1, "too_close_to_tell": 19}}, "PBE0-D3(BJ) against ωB97M-V": {"on_each_member's_sign": {"agree": 9, "disagree": 0}, "on_each_pair's_order": {"agree": 18, "disagree": 0, "too_close_to_tell": 18}, "mean_difference": 2.8, "mean_absolute_difference_as_percent_of_the_mean_size": 11.7, "mean_absolute_difference_in_changes_between_members_as_percent_of_their_mean_size": 78.7}, "r²SCAN-D4 against ωB97M-V": {"on_each_member's_sign": {"agree": 9, "disagree": 0}, "on_each_pair's_order": {"agree": 18, "disagree": 0, "too_close_to_tell": 18}, "mean_difference": -5.62, "mean_absolute_difference_as_percent_of_the_mean_size": 14.0, "mean_absolute_difference_in_changes_between_members_as_percent_of_their_mean_size": 97.6}, "LC-ωPBE-D3(BJ) against ωB97M-V": {"on_each_member's_sign": {"agree": 9, "disagree": 0}, "on_each_pair's_order": {"agree": 20, "disagree": 0, "too_close_to_tell": 16}, "mean_difference": 4.5, "mean_absolute_difference_as_percent_of_the_mean_size": 12.0, "mean_absolute_difference_in_changes_between_members_as_percent_of_their_mean_size": 61.9}, "ωB97M-V in C-PCM against ωB97M-V": {"on_each_member's_sign": {"agree": 9, "disagree": 0}, "on_each_pair's_order": {"agree": 19, "disagree": 0, "too_close_to_tell": 17}, "mean_difference": 2.54, "mean_absolute_difference_as_percent_of_the_mean_size": 7.4, "mean_absolute_difference_in_changes_between_members_as_percent_of_their_mean_size": 56.8}, "CCSD(T) against ωB97M-V": {"on_each_member's_sign": {"agree": 5, "disagree": 0}, "on_each_pair's_order": {"agree": 3, "disagree": 1, "too_close_to_tell": 6}, "mean_difference": 3.68, "mean_absolute_difference_as_percent_of_the_mean_size": 12.0, "mean_absolute_difference_in_changes_between_members_as_percent_of_their_mean_size": 117.8}}}, {"quantity": "the free energy of the whole reaction with the neutral reagent, between separate molecules with no explicit water at 25 °C, in kJ/mol", "methods_and_checks": ["Each cluster is a free molecule, whose name gives the bond that breaks after a dash, or as atoms 1 and 2 of its SMILES, and one step's rate isn't a film's etch rate. The functionals' values are def2-TZVPD single points by PySCF 2.15.1, in SMD water unless another continuum is named, on B3LYP-D4's structures, which a learned potential proposed, and with B3LYP-D4's vibrations. Any CCSD(T) is Psi4 1.11's DLPNO, with MP2's correction to the basis limit and ωB97M-V's solvation. The separate reactants are the cluster alone, and the etchant with its waters, each at 1 mol/L but for water, which is pure.", "Against eight measured equilibria, ωB97M-V's net reactions are 28 kJ/mol (109%) too favourable for the four in which HF replaces a borate's OH, and 6 (47%) off on average for the rest.", {"for": ["HF"], "about": "Against the NBS tables (Wagman et al., J. Phys. Chem. Ref. Data 11, Suppl. 2, 1982), ωB97M-V in SMD hydrates a lone HF 14 kJ/mol (43%) too weakly, and a water 4 kJ/mol (16%) too strongly, which by itself makes the side with HF too high."}], "members": [{"member": "water", "ωB97M-V": -48.0, "PBE0-D3(BJ)": -46.5, "r²SCAN-D4": -52.1, "LC-ωPBE-D3(BJ)": -43.3, "CCSD(T)": -49.2, "ωB97M-V in C-PCM": -43.1}, {"member": "HF", "ωB97M-V": -59.7, "PBE0-D3(BJ)": -57.3, "r²SCAN-D4": -66.9, "LC-ωPBE-D3(BJ)": -52.9, "CCSD(T)": -63.5, "ωB97M-V in C-PCM": -52.4}, {"member": "H₃PO₄", "ωB97M-V": -23.5, "PBE0-D3(BJ)": -22.6, "r²SCAN-D4": -27.3, "LC-ωPBE-D3(BJ)": -20.3, "CCSD(T)": -26.6, "ωB97M-V in C-PCM": -17.9}], "agreement": {"margin": 4.0, "all methods": {"on_each_member's_sign": {"agree": 3, "disagree": 0}, "on_each_pair's_order": {"agree": 3, "disagree": 0}}, "PBE0-D3(BJ) against ωB97M-V": {"on_each_member's_sign": {"agree": 3, "disagree": 0}, "on_each_pair's_order": {"agree": 3, "disagree": 0}, "mean_difference": 1.6, "mean_absolute_difference_as_percent_of_the_mean_size": 3.7, "mean_absolute_difference_in_changes_between_members_as_percent_of_their_mean_size": 4.1}, "r²SCAN-D4 against ωB97M-V": {"on_each_member's_sign": {"agree": 3, "disagree": 0}, "on_each_pair's_order": {"agree": 3, "disagree": 0}, "mean_difference": -5.03, "mean_absolute_difference_as_percent_of_the_mean_size": 11.5, "mean_absolute_difference_in_changes_between_members_as_percent_of_their_mean_size": 9.4}, "LC-ωPBE-D3(BJ) against ωB97M-V": {"on_each_member's_sign": {"agree": 3, "disagree": 0}, "on_each_pair's_order": {"agree": 3, "disagree": 0}, "mean_difference": 4.9, "mean_absolute_difference_as_percent_of_the_mean_size": 11.2, "mean_absolute_difference_in_changes_between_members_as_percent_of_their_mean_size": 9.9}, "CCSD(T) against ωB97M-V": {"on_each_member's_sign": {"agree": 3, "disagree": 0}, "on_each_pair's_order": {"agree": 3, "disagree": 0}, "mean_difference": -2.7, "mean_absolute_difference_as_percent_of_the_mean_size": 6.2, "mean_absolute_difference_in_changes_between_members_as_percent_of_their_mean_size": 7.2}, "ωB97M-V in C-PCM against ωB97M-V": {"on_each_member's_sign": {"agree": 3, "disagree": 0}, "on_each_pair's_order": {"agree": 3, "disagree": 0}, "mean_difference": 5.93, "mean_absolute_difference_as_percent_of_the_mean_size": 13.6, "mean_absolute_difference_in_changes_between_members_as_percent_of_their_mean_size": 6.6}}}]}